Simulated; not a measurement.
{"defect": "interstitial H", "place": "2.6 Å into the amorphous HfO₂ from interface 1, amorphous La₂O₃ under amorphous HfO₂", "stack": "amorphous La₂O₃ on amorphous HfO₂", "series": ["interstitial H in a stack of amorphous La₂O₃ on amorphous HfO₂, by its depth at interface 1, amorphous La₂O₃ under amorphous HfO₂"], "model": "The clean cell has 210 atoms and is 11.0 × 11.0 Å in the plane. It repeats 13 Å of amorphous La₂O₃ and 12 Å of amorphous HfO₂, with no vacuum. The periodic stack has 13 Å of amorphous La₂O₃ and 12 Å of amorphous HfO₂, with two abrupt interfaces and no hydrogen. Both glasses were melted and quenched together, with walls to keep their cations from mixing, on the learned potential NEP89, and then annealed on the learned potential PET-MAD, while a restraint kept the layers from polarising along the normal. This one was chosen from 8 that r²SCAN relaxed, by their energies, gaps, built-in fields and odd coordinations. r²SCAN aged it by keeping whichever of 280 local disturbances lowered it, and relaxed its atoms and its period at a fixed area. It is one model of many possible local structures.", "method": "Plane-wave PAW DFT in our DFT code, with waves that fade out about a cutoff of 510 eV and end at 561, the one k-point (¼, ¼, ¼) and 0.01 eV of Gaussian smearing. The meta-GGA r²SCAN and the screened hybrid HSE06 each relaxed all the atoms, at a fixed lattice. The learned potential PET-MAD, which knows no charge, relaxed 112 starts near this site and proposed 32 forms. Rough neutral single points, and then the relaxed states' orbitals, suggested which charges could be stable with the Fermi level between about -0.7 and 5.0 eV on HSE06's scale below. No charge past ±4 was tried, nor past ±2 in a cell that differs from the clean one only by an O atom or an added H. r²SCAN relaxed the likeliest forms, and some that were built by rule, with the charge +1, 0, −1 or −2. In each charge that it held, it also relaxed any new form among the lowest two that another learned potential found from those forms and 32 or more distortions. That search had two rounds, whose starts and forms are counted together, repeats included. The second had more and other distortions, and handed up to twice as many forms to r²SCAN. HSE06 relaxed the lowest of them and further starts, with the charge +1, 0 or −1. Each charge's lowest state was then solved again, in every functional, with a free spin and a search for lower electronic states. A charge counts only if it stays at the defect. Its periodic images are removed by this study's own solution of Komsa and Pasquarello's model, with a Gaussian charge and a fitted dipole between layers of calculated permittivity, lined up at the far atoms. As a check, HSE06 relaxed each state again in a cell of twice the area, without that search. A layer's band edges are calculated apart, in the same functional on a k-mesh, and lined up by the potential at its inner atoms. They are the bulk material's, and lack a thin layer's confinement, though a monolayer's are those of the lone sheet. A crystal's have r²SCAN's shift from spin–orbit coupling, which nothing else has, and a glass's lie in the tails of its bands. No energy has vibrations or temperature.", "known_errors": "Against 10 measured levels of dangling bonds at Si and SiC under SiO₂, HSE06 was 0.58 eV off on average (28% of the gap). That failed our check, as it did no better between like cases than predicting no change. On Si its +1/0 levels were on average 0.31 eV too low (28%), and its 0/−1 levels 0.13 eV too high (12%). On SiC those of a C adatom over a second-layer C, which may not be the measured centre, were 2.01 eV too high (62%). Against 46 measured levels of main-group defects in bulk crystals, placed in the middle of such stacks' channels, HSE06 gave a value for 43, and was 0.13 eV off on average (7% of the gap). That missed our marks, but beat predicting no change between like cases. Against 24 measured levels of transition metals placed likewise, HSE06 was 0.18 eV off on average (13% of the gap). That passed our check. Against 9 measured levels in insulators, which are less surely assigned, HSE06 gave a value for 7, and was 0.54 eV off on average (8% of the insulator's calculated gap), mostly too low. That missed our marks, but beat predicting no change between like cases. Against 36 measured valence offsets at insulators, HSE06 was 0.73 eV off on average (36% of their size), mostly too low. That missed our marks, but beat predicting no change between like cases. HSE06's isotropic hyperfine couplings were a median of 22% from 9 measured ones. That missed our marks, but beat predicting no change between like cases. A 4×4 k-mesh moved r²SCAN's formation energies of seven defects by up to 0.03 eV (about 1%) in a stack on Si that is 12 Å wide, and a Si vacancy's by 0.18 eV (about 5%) in one of 11 Å. The search for forms had one round unless the method says two, and it can miss a lower one, above all in a glass. After one round, a harder search put some charge over 0.1 eV lower in r²SCAN in 18 of 70 random defects, by 0.55 eV on average (19% of those formation energies) and up to 1.3. After two, a third round did so in 8 of 50 others, by 0.47 eV on average (23% of those formation energies) and up to 1.0. A state with fewer than two unpaired electrons had our DFT code's light search for lower electronic states, and its standard one lowered none of 180 such states. In 139 defects, VASP's r²SCAN levels on the same structures differed by 0.02 eV on average (0.8% of the first layer's HSE06 gap).", "notes": ["In charge −1 the atoms ended in different forms in HSE06 and r²SCAN, so part of their difference is one of structure.", "In HSE06's charge 0 the H is no atom or hydride, but still a proton on an anion, and each electron beyond charge +1 lies on the stack's own atoms beside it.", "In a cell of twice the area, charge +1 relaxed to other bonds, which is part of its change there.", "In a cell of twice the area, charge 0 didn't stay at the defect or gave no result, so it may be bound only by the small cell.", "In charge −1 it lies 0.9 Å into the amorphous La₂O₃ from interface 1, amorphous La₂O₃ under amorphous HfO₂."], "conventions": "Edges, levels and orbitals count from each functional's own valence edge of amorphous La₂O₃, where that layer comes nearest to the defect. A formation energy has the Fermi level there, and exchanges atoms with H₂ molecules. Atoms keep their numbers in the clean stack. The near atoms' places count from the defect's centre, with z across the layers. Each is at its periodic image nearest that, so a bond may cross the cell's edge. An IAO charge is an atom's charge in our DFT code's intrinsic atomic orbitals. A distortion includes any shift of whole layers against each other, which so small a cell can exaggerate.", "band_edges_eV": {"HSE06": {"amorphous La₂O₃": {"valence": 0.0, "conduction": 4.72}, "amorphous HfO₂": {"valence": -0.68, "conduction": 4.88}}, "HISS": {"amorphous La₂O₃": {"valence": 0.0, "conduction": 5.35}, "amorphous HfO₂": {"valence": -0.84, "conduction": 5.52}}, "TASK": {"amorphous La₂O₃": {"valence": 0.0, "conduction": 4.85}, "amorphous HfO₂": {"valence": -0.67, "conduction": 4.64}}, "r²SCAN": {"amorphous La₂O₃": {"valence": 0.0, "conduction": 3.73}, "amorphous HfO₂": {"valence": -0.56, "conduction": 3.88}}}, "lowest held charges as the Fermi level rises through the gap of amorphous La₂O₃": {"HSE06": ["+1", "−1"], "HISS": ["+1", "−1"], "TASK": ["+1", "−1"], "r²SCAN": ["+1", "−1"]}, "charge_transition_levels": [{"charges": "+1/0", "eV": {"HSE06": 4.21, "HISS": 4.81, "TASK": 3.9, "r²SCAN": 3.53}, "against amorphous La₂O₃": {"in the gap": ["HSE06", "HISS", "TASK", "r²SCAN"]}, "in_HSE06": {"both_charges_can_be_the_lowest": false, "mass_weighted_distortion_angstrom_root_u": 6.4, "note": "The two charges differ in their bonds, so the distortion and any relaxation energy include that rebonding, which may have a barrier.", "note_on_the_distortion": "Its largest move is O172's, about 6 Å from the defect, and may be a rearrangement of the stack's own. The atoms within 5 Å of the defect give 2.7 Å√u.", "from the edges of amorphous La₂O₃, eV": {"over_valence": 4.21, "under_conduction": 0.51}, "from the edges of amorphous HfO₂, eV": {"over_valence": 4.89, "under_conduction": 0.66}, "at the fixed atoms of charge 0": {"vertical_level_eV": 2.93, "relaxation_energy_eV": 1.29}}}, {"charges": "+1/−1", "eV": {"HSE06": 2.88, "HISS": 3.35, "TASK": 2.45, "r²SCAN": 2.14}, "against amorphous La₂O₃": {"in the gap": ["HSE06", "HISS", "TASK", "r²SCAN"]}, "in_HSE06": {"both_charges_can_be_the_lowest": true, "mass_weighted_distortion_angstrom_root_u": 14.5, "note": "The two charges differ in their bonds, so the distortion and any relaxation energy include that rebonding, which may have a barrier.", "from the edges of amorphous La₂O₃, eV": {"over_valence": 2.88, "under_conduction": 1.85}, "from the edges of amorphous HfO₂, eV": {"over_valence": 3.55, "under_conduction": 2.0}, "eV in a cell of twice the area": 2.87}}, {"charges": "0/−1", "eV": {"HSE06": 1.54, "HISS": 1.89, "TASK": 1.0, "r²SCAN": 0.76}, "against amorphous La₂O₃": {"in the gap": ["HSE06", "HISS", "TASK", "r²SCAN"]}, "in_HSE06": {"both_charges_can_be_the_lowest": false, "note": "The two charges differ in their bonds, so the distortion and any relaxation energy include that rebonding, which may have a barrier.", "from the edges of amorphous La₂O₃, eV": {"over_valence": 1.54, "under_conduction": 3.18}, "from the edges of amorphous HfO₂, eV": {"over_valence": 2.22, "under_conduction": 3.34}, "at the fixed atoms of charge −1": {"vertical_level_eV": -0.05, "relaxation_energy_eV": 1.59}}}], "U = E(q+1) + E(q−1) − 2E(q), in eV, by q": {"0": {"HSE06": -2.67, "HISS": -2.92, "TASK": -2.9, "r²SCAN": -2.77}}, "charge_states": [{"charge": "+1", "formation_energy_eV": {"HSE06": -2.5, "HISS": -3.01, "r²SCAN": -1.78}, "in_HSE06": {"net_spin_moment_mu_B": 0, "atoms": [{"atom": "H211", "bonds_angstrom": {"O178": 0.973}, "iao_charge": 0.38}, {"atom": "La28", "bonds_angstrom": {"O49": 2.393, "O71": 2.397, "O69": 2.481, "O166": 2.483, "O87": 2.549, "O43": 2.611}, "iao_charge": 1.18, "iao_charge_in_the_clean_stack": 1.21}, {"atom": "O64", "bonds_angstrom": {"La21": 2.213, "La17": 2.413, "La35": 2.436, "La26": 2.821}, "bond_angles_degrees": [90.5, 91.3, 94.0, 95.6, 124.0, 143.6], "iao_charge": -0.68, "iao_charge_in_the_clean_stack": -0.69}, {"atom": "Hf103", "bonds_angstrom": {"O163": 2.107, "O140": 2.138, "O174": 2.144, "O147": 2.149, "O165": 2.157, "O148": 2.166, "O210": 2.189}, "iao_charge": 1.58, "iao_charge_in_the_clean_stack": 1.58}, {"atom": "O198", "bonds_angstrom": {"Hf101": 2.077, "Hf119": 2.125, "Hf104": 2.128}, "bond_angles_degrees": [92.1, 129.1, 131.1], "iao_charge": -0.79, "iao_charge_in_the_clean_stack": -0.76}, {"atom": "Hf117", "bonds_angstrom": {"O195": 1.967, "O208": 1.97, "O192": 2.043, "O144": 2.092, "O189": 2.191}, "iao_charge": 1.59, "iao_charge_in_the_clean_stack": 1.62}, {"atom": "O178", "bonds_angstrom": {"H211": 0.973, "Hf119": 2.079, "Hf104": 2.237}, "bond_angles_degrees": [90.3, 107.2, 132.3], "iao_charge": -0.77, "iao_charge_in_the_clean_stack": -0.79}], "new_bonds_angstrom": {"La26–O64": 2.82, "O178–H211": 0.97}, "broken_bonds_angstrom": {"La28–O64": 3.62, "Hf103–O198": 3.07, "Hf117–O178": 3.21}, "largest_move_of_a_host_atom_angstrom": {"within 5 Å": 0.87, "beyond": 0.52}, "included_correction_for_periodic_images_eV": 0.04, "near_atoms_angstrom": {"H211": [0.01, -0.02, 0.07], "O178": [0.21, 0.28, 0.97], "O191": [0.35, -0.74, -1.77], "Hf119": [2.19, 0.92, 0.98], "O88": [-2.52, -1.07, -0.38], "O82": [2.59, -1.15, 0.07], "Hf113": [-1.13, -2.13, -1.65], "O210": [0.97, 2.77, 0.58], "Hf104": [-0.39, 2.11, 2.11], "O137": [2.6, 1.27, -1.0], "O160": [-1.94, 0.65, 2.34], "Hf127": [2.37, -0.5, -2.08], "O158": [0.14, 2.4, -2.1], "Hf97": [-3.11, 0.62, 0.66], "O149": [0.48, -3.21, -0.57], "O144": [1.41, -2.06, 2.24], "O157": [-1.85, 2.77, 0.77], "O208": [-1.5, -2.73, 1.52], "O198": [1.51, 1.56, 2.88], "Hf117": [-0.51, -2.03, 3.07], "O140": [3.29, 2.77, 1.25], "O87": [-0.94, -3.62, -3.05], "O174": [0.06, 4.05, 2.69], "O192": [-2.04, -1.41, 4.27], "O163": [1.06, -4.74, 1.43], "Hf103": [1.95, 4.36, 1.72], "O189": [0.86, -1.79, 4.77], "O147": [2.39, 4.76, -0.35], "O195": [-0.43, -3.9, 3.67], "O49": [-0.14, -1.13, -5.39], "Hf101": [2.54, 2.35, 4.51], "O148": [2.7, 4.26, 3.74], "La28": [-1.22, -3.26, -5.55], "La35": [-3.33, -5.05, -2.58], "O165": [3.66, -5.35, 1.51], "O166": [1.02, -4.21, -5.07], "La17": [-3.19, 3.69, -5.21], "La26": [4.36, 4.58, -4.12], "O71": [-3.28, -2.42, -6.47], "O43": [-1.5, 5.19, -6.05], "O64": [-4.23, -5.16, -4.84], "La21": [-5.23, -3.47, -5.85], "O69": [-0.16, -3.72, -7.74]}}, "change of HSE06's formation energy in a cell of twice the area, eV": 0.02, "higher_forms_without_the_electronic_search": {"r²SCAN": [{"eV_higher": 0.2, "net_spin_moment_mu_B": 0, "new_bonds_angstrom": {"La26–O64": 2.61, "La35–O80": 2.85, "O158–H211": 0.97}, "broken_bonds_angstrom": {"La28–O64": 3.84, "La30–O158": 3.78, "Hf92–O194": 3.09}}, {"eV_higher": 0.28, "net_spin_moment_mu_B": 0, "new_bonds_angstrom": {"La26–O64": 2.73, "O191–H211": 1.01}, "broken_bonds_angstrom": {"La28–O64": 3.71, "Hf103–O198": 2.9, "Hf117–O178": 3.1}}, {"eV_higher": 0.66, "net_spin_moment_mu_B": 0, "new_bonds_angstrom": {"La16–H211": 2.75, "La22–H211": 2.48, "O42–H211": 0.98}}]}}, {"charge": "0", "formation_energy_eV": {"HSE06": 1.71, "HISS": 1.8, "r²SCAN": 1.76}, "in_HSE06": {"net_spin_moment_mu_B": 1, "atoms": [{"atom": "H211", "bonds_angstrom": {"O178": 0.971}, "iao_charge": 0.37}, {"atom": "Hf104", "bonds_angstrom": {"O142": 2.093, "O174": 2.108, "O157": 2.121, "O160": 2.177, "O198": 2.18, "O210": 2.227, "O178": 2.263}, "iao_charge": 1.34, "iao_charge_in_the_clean_stack": 1.48}, {"atom": "La28", "bonds_angstrom": {"O71": 2.399, "O49": 2.411, "O166": 2.5, "O69": 2.504, "O87": 2.54, "O43": 2.608}, "iao_charge": 1.19, "iao_charge_in_the_clean_stack": 1.21}, {"atom": "O64", "bonds_angstrom": {"La21": 2.216, "La35": 2.382, "La17": 2.423, "La26": 3.132}, "bond_angles_degrees": [85.3, 87.5, 91.3, 92.8, 126.0, 140.6], "iao_charge": -0.68, "iao_charge_in_the_clean_stack": -0.69}, {"atom": "Hf103", "bonds_angstrom": {"O163": 2.112, "O174": 2.143, "O140": 2.149, "O147": 2.162, "O148": 2.165, "O165": 2.171, "O210": 2.183}, "iao_charge": 1.57, "iao_charge_in_the_clean_stack": 1.58}, {"atom": "O198", "bonds_angstrom": {"Hf101": 2.058, "Hf119": 2.094, "Hf104": 2.18}, "bond_angles_degrees": [92.3, 128.3, 133.4], "iao_charge": -0.78, "iao_charge_in_the_clean_stack": -0.76}, {"atom": "Hf106", "bonds_angstrom": {"O55": 2.074, "O194": 2.097, "O183": 2.105, "O179": 2.152, "O162": 2.173, "O157": 2.232, "O152": 2.373}, "iao_charge": 1.47, "iao_charge_in_the_clean_stack": 1.56}, {"atom": "O172", "bonds_angstrom": {"Hf109": 2.065, "Hf115": 2.07, "Hf99": 2.09}, "bond_angles_degrees": [109.1, 109.6, 135.7], "iao_charge": -0.75, "iao_charge_in_the_clean_stack": -0.8}], "new_bonds_angstrom": {"La26–O64": 3.13, "O178–H211": 0.97}, "broken_bonds_angstrom": {"La28–O64": 3.33, "Hf103–O198": 3.03, "Hf106–O172": 3.43, "Hf117–O178": 3.29, "Hf124–O165": 2.97}, "largest_move_of_a_host_atom_angstrom": {"within 5 Å": 0.93, "beyond": 0.71}, "hirshfeld_spins": {"Hf104": 0.29, "Hf115": 0.23, "Hf106": 0.1, "O172": 0.05}, "hyperfine_couplings_MHz": [{"atom": "Hf104", "isotope": "Hf-177", "isotropic": 29.1, "principal_values": [16.8, 22.3, 48.1]}, {"atom": "O172", "isotope": "O-17", "isotropic": -11.0, "principal_values": [-26.9, -3.2, -2.9]}, {"atom": "Hf115", "isotope": "Hf-177", "isotropic": -5.3, "principal_values": [-14.3, -10.7, 9.2]}, {"atom": "Hf106", "isotope": "Hf-177", "isotropic": -9.3, "principal_values": [-13.2, -11.5, -3.3]}], "localised_orbitals": [{"eV": 3.2, "spin": "up", "filling": 1.0, "share_on_the_near_atoms": 0.36, "largest_shares": {"Hf104": 0.23, "Hf115": 0.17, "O172": 0.09, "Hf106": 0.07}}], "included_correction_for_periodic_images_eV": 0.0, "near_atoms_angstrom": {"H211": [0.0, 0.0, 0.0], "O178": [0.2, 0.33, 0.89], "O191": [0.34, -0.74, -1.81], "Hf119": [2.16, 0.96, 0.96], "O88": [-2.53, -1.07, -0.41], "O82": [2.56, -1.11, 0.03], "Hf113": [-1.15, -2.13, -1.66], "Hf104": [-0.45, 2.13, 2.09], "O210": [0.97, 2.83, 0.53], "O160": [-1.96, 0.57, 2.27], "O137": [2.58, 1.29, -1.04], "Hf127": [2.37, -0.48, -2.1], "Hf97": [-3.08, 0.64, 0.6], "O149": [0.46, -3.2, -0.59], "O158": [0.18, 2.44, -2.19], "O157": [-1.87, 2.65, 0.6], "O144": [1.39, -2.01, 2.25], "O198": [1.52, 1.6, 2.84], "O140": [3.3, 2.78, 1.19], "O142": [-0.82, 1.83, 4.13], "O87": [-0.95, -3.62, -3.06], "O174": [0.08, 4.08, 2.7], "O162": [-3.96, 2.15, 2.0], "O163": [1.1, -4.72, 1.42], "Hf103": [1.96, 4.37, 1.71], "Hf115": [-2.92, 1.67, 3.87], "O147": [2.41, 4.82, -0.36], "O194": [-3.28, 4.26, -0.94], "Hf106": [-3.49, 4.09, 1.14], "O49": [-0.16, -1.13, -5.41], "Hf101": [2.51, 2.35, 4.49], "O55": [-2.08, 5.46, 1.79], "O148": [2.69, 4.27, 3.75], "O172": [-2.61, 3.63, 4.43], "O179": [-5.35, 3.49, 0.26], "La35": [-3.3, -5.03, -2.59], "La28": [-1.26, -3.27, -5.55], "Hf109": [-1.34, 5.16, 3.86], "O166": [1.03, -4.15, -5.08], "O165": [3.77, -5.44, 1.55], "O152": [-4.71, -4.94, 0.64], "O183": [-4.64, 4.5, 2.85], "La17": [-3.18, 3.74, -5.25], "La26": [4.3, 4.58, -4.11], "O71": [-3.27, -2.36, -6.5], "O64": [-4.0, -5.02, -4.86], "Hf99": [-4.42, 4.44, 5.1], "O43": [-1.43, 5.18, -6.09], "La21": [-5.21, -3.44, -5.85], "O69": [-0.16, -3.71, -7.77]}}, "higher_forms_without_the_electronic_search": {"r²SCAN": [{"eV_higher": 0.38, "net_spin_moment_mu_B": 1, "new_bonds_angstrom": {"Hf97–H211": 2.32, "Hf104–H211": 2.46}}]}}, {"charge": "−1", "formation_energy_eV": {"HSE06": 3.25, "HISS": 3.7, "r²SCAN": 2.51}, "in_HSE06": {"net_spin_moment_mu_B": 0, "atoms": [{"atom": "H211", "bonds_angstrom": {"Hf128": 2.073, "La26": 2.462, "La29": 2.548}, "bond_angles_degrees": [95.8, 100.9, 153.4], "iao_charge": -0.28}], "new_bonds_angstrom": {"La26–H211": 2.46, "La29–H211": 2.55, "Hf128–H211": 2.07}, "largest_move_of_a_host_atom_angstrom": {"within 5 Å": 0.3, "beyond": 0.19}, "localised_orbitals": [{"eV": 0.19, "spin": "both", "filling": 1.0, "share_on_the_near_atoms": 0.72, "largest_shares": {"H211": 0.38, "O65": 0.09, "O67": 0.08, "O38": 0.06}}], "included_correction_for_periodic_images_eV": 0.04, "near_atoms_angstrom": {"O178": [0.34, 0.02, 1.81], "O191": [0.34, -0.87, -1.83], "Hf119": [2.04, 0.8, 1.0], "O210": [0.8, 2.5, 0.56], "O88": [-2.57, -1.07, -0.33], "O82": [2.54, -1.29, 0.06], "Hf113": [-1.19, -2.13, -1.56], "O137": [2.52, 1.12, -1.0], "Hf104": [-0.44, 2.01, 2.19], "O160": [-2.03, 0.62, 2.38], "Hf127": [2.34, -0.62, -2.1], "Hf97": [-3.15, 0.63, 0.7], "O158": [0.19, 2.46, -2.23], "O149": [0.46, -3.28, -0.5], "O157": [-1.92, 2.68, 0.82], "O144": [1.45, -2.31, 2.25], "Hf128": [2.09, 3.05, -1.65], "H211": [2.78, 2.48, -3.52], "La29": [2.47, 1.66, -5.92], "La26": [4.2, 4.41, -4.1]}}, "change of HSE06's formation energy in a cell of twice the area, eV": 0.0, "higher_forms_without_the_electronic_search": {"HSE06": [{"eV_higher": 0.06, "net_spin_moment_mu_B": 0, "new_bonds_angstrom": {"La26–O64": 2.7, "La30–O87": 2.88, "La35–O80": 2.85, "Hf97–H211": 2.04, "Hf108–O194": 2.36, "Hf113–O208": 2.28, "Hf113–H211": 2.12, "Hf128–O206": 2.47}, "broken_bonds_angstrom": {"La28–O64": 3.76, "O87–Hf113": 3.82, "Hf92–O194": 3.7, "Hf108–O208": 2.94}}], "r²SCAN": [{"eV_higher": 0.07, "net_spin_moment_mu_B": 0, "new_bonds_angstrom": {"La26–H211": 2.48, "La29–H211": 2.54, "Hf128–H211": 2.07}}, {"eV_higher": 0.14, "net_spin_moment_mu_B": 0, "new_bonds_angstrom": {"Hf97–H211": 1.99, "Hf104–H211": 2.29}}, {"eV_higher": 0.25, "net_spin_moment_mu_B": 0, "new_bonds_angstrom": {"La22–H211": 2.31, "La26–O64": 2.78, "La30–O87": 2.83, "La35–O80": 2.97, "O88–Hf117": 2.0, "Hf97–O208": 2.0, "Hf97–H211": 2.06, "Hf108–O194": 2.36, "Hf113–O208": 2.02, "Hf113–H211": 2.11, "Hf128–O206": 2.39, "Hf130–H211": 2.24}, "broken_bonds_angstrom": {"La22–O88": 4.72, "La28–O64": 3.67, "O87–Hf113": 3.83, "O88–Hf97": 3.27, "Hf92–O194": 3.68, "Hf108–O208": 5.23, "Hf117–O208": 3.67, "Hf130–O208": 4.11}}, {"eV_higher": 0.71, "net_spin_moment_mu_B": 0, "new_bonds_angstrom": {"La16–H211": 2.4, "La17–H211": 2.57, "La35–O80": 3.06, "Hf114–H211": 1.99}}, {"eV_higher": 0.96, "net_spin_moment_mu_B": 0, "new_bonds_angstrom": {"Hf119–H211": 1.91, "Hf127–H211": 2.12}}, {"eV_higher": 1.12, "net_spin_moment_mu_B": 0, "new_bonds_angstrom": {"La16–H211": 2.67, "La26–O64": 2.92, "Hf97–O178": 2.16, "Hf97–H211": 1.9, "Hf114–H211": 2.06}, "broken_bonds_angstrom": {"La28–O64": 3.45, "Hf97–O134": 3.5, "Hf97–O162": 3.18, "Hf97–O167": 3.54, "Hf103–O198": 3.01, "Hf117–O178": 3.29, "Hf124–O165": 3.04}}]}}], "charges_tried_and_not_held": {"r²SCAN": {"−2": "an electron lay in the stack's own empty states, wholly or in part"}}, "agreement_of_the_functionals": {"formation_energies_of_one_sign": "3 of 3"}, "run_times": ["r²SCAN relaxation in our DFT code, 33 runs (210 to 211 atoms): 86 to 1,783 s each on 16 vCPUs (AMD EPYC, AMD EPYC 9755, Intel Xeon, Intel Xeon 6975P-C).", "search of the defect's forms with the learned potential PET-MAD, 2 runs (211 atoms): 455 to 578 s each on 16 vCPUs (AMD EPYC).", "r²SCAN single point with a search for lower states in our DFT code, 5 runs (210 to 211 atoms): 391 to 1,205 s each on 16 vCPUs (AMD EPYC, Intel Xeon).", "r²SCAN rough single points on the proposed forms in our DFT code, 8 runs (211 atoms): 191 to 539 s each on 16 vCPUs (AMD EPYC, Intel Xeon, Intel Xeon 6975P-C).", "relaxations with a learned potential, and not DFT, 6 runs (211 atoms): 8 to 15 s each on one shared H100.", "HSE06 relaxation in our DFT code, 2 runs (210 to 420 atoms): 26 to 34 s each on one H200.", "HSE06 single point with a search for lower states in our DFT code (210 atoms): 53 s on one H200.", "HSE06 relaxation in our DFT code, 7 runs (211 to 421 atoms): 21 to 180 s each on one H100.", "HSE06 single point with a search for lower states in our DFT code, 5 runs (211 atoms): 56 to 137 s each on one H100.", "HISS single point with a search for lower states in our DFT code, 3 runs (211 atoms): 71 to 73 s each on one H100.", "HISS single point with a search for lower states in our DFT code (210 atoms): 81 s on one H200.", "TASK single point with a search for lower states in our DFT code, 3 runs (211 atoms): 18 to 21 s each on one H100.", "TASK single point with a search for lower states in our DFT code (210 atoms): 364 s on 16 vCPUs (AMD EPYC).", "r²SCAN relaxation in our DFT code (210 atoms): 14 s on one H100."]}